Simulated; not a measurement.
{"material": "GaN with Li on 4.17% of the cation sites and Zr on 8.33% of the cation sites, stress-free", "series": ["GaN with 2 Li on cation sites and 4 X on cation sites, in a cell of 48 formula units, stress-free: the element X changes", "GaN with n Li on cation sites and 2n Zr on cation sites, in a cell of 48 formula units, stress-free: the number n changes"], "method": "Plane-wave PAW DFT in our DFT code, with static nuclei, in a neutral periodic cell of 48 formula units, Ga42Zr4Li2N48. Structures were searched with the learned potential PET-MAD, which also proposed the steps, and relaxed on r²SCAN+rVV10's forces at the k-point (¼, ¼, ¼). Values in r²SCAN, PBEsol and LDA are each relaxed again in that functional, on its own lattice, and HSE06's are single points on the r²SCAN+rVV10 structures. Energies, gaps and charges are taken on four k-points that include Γ, after a search for lower electronic states, which also tries spin in the main method, and in the others if the gap is narrow. A gap is between the last filled and the first empty level there, a defect's included. The smooth cutoff is centred at 570 eV, or 510 eV in HSE06. The cell's size and c/a are free, and it keeps its hexagonal shape. The cations are in one fixed quasi-random arrangement. Coordinations are Hoppe's effective ones, with their weighted bond lengths. The dopants' and vacancies' sites aren't searched again in the reversed state, so it can differ in energy. Uniform reversal is a climbing elastic band on which the columns of atoms along c are held in step. The atoms are otherwise free. A barrier is its top over the starting state. That top wasn't tested for a second unstable direction, so a lower way may lie beside it. The polarisation is half the charge that a reversal moves along c, by Berry phases. Those phases, and the images' and the reversed state's energies, are at (¼, ¼, ¼). The steepest slope is the field along c at which the band's own path would run downhill throughout. Nothing is relaxed in a field, so it only estimates the intrinsic coercive field. Real films switch by nuclei and moving walls, at lower fields. The free path holds no atoms, and its barrier depends on the cell's size. It was searched with PET-MAD, on which its way between the saddles rests. The other methods have only the saddle that is highest in the main one.", "known_errors": ["The checks against measurements give mean differences, for r²SCAN+rVV10 unless another method is named. Our marks were set beforehand. A value's is in brackets, and changes between compositions or stresses have to be within 50% of their size, with 80% going the right way.", "The polarisation, against the remanent one of AlScN, AlBN, AlYN, AlGdN, GaScN and ZnMgO films: 7% off on 15 values (mark 10%); the changes are 37% off; 6 of 6 go the right way. This met our marks.", "The steepest slope of a uniform reversal's energy against its polarisation, in stress-free cells, against alloy films' coercive fields: 4.0 times as large on 9 values (mark 50%). This missed our marks. In clamped AlScN it's 6 times. Films switch by nuclei and moving walls.", "That slope's relative changes, against those of coercive fields: the changes are 39% off; 12 of 14 go the right way. This met our marks.", "Barriers have no measured values. Other dopants weren't checked, nor the effects of vacancies.", "VASP's r²SCAN+rVV10 differs by 1% on 6 barriers (of 228 meV per formula unit on average).", "In undoped crystals, on 24 barriers (of 409 meV per formula unit on average), the differences from the RPA are 3% for r²SCAN+rVV10, 4% for r²SCAN, 8% for PBEsol, 4% for LDA and 2% for HSE06.", "The free path is searched twice, the second time harder, and the lower sound one is kept. ", "Our DFT code warns that the Berry phases' mesh is coarse, but 2×2×4 k-points changed 7 polarisations by 0.2% at most.", "Another quasi-random arrangement of the dopants changed 12 uniform barriers by 4% on average, and 19 meV per formula unit at most."], "starting_state": {"r²SCAN+rVV10": {"a_A": 3.216, "c_A": 5.196, "c_over_a": 1.616, "mean_u": 0.3786, "least_and_most_buckling_of_a_column_A": [0.56, 0.69], "volume_per_cation_site_A3": 23.27, "by_element": {"Ga": {"coordination": 4.0, "bond_A": 1.948, "bader_charge_e": 1.66}, "Zr": {"coordination": 4.0, "bond_A": 2.057, "bader_charge_e": 2.31}, "Li": {"coordination": 3.9, "bond_A": 2.037, "bader_charge_e": 0.88}, "N": {"coordination": 3.9, "bond_A": 1.959, "bader_charge_e": -1.68}}}, "gap_eV": {"r²SCAN+rVV10": 1.94, "HSE06": 2.82}}, "uniform_reversal": {"by the layered hexagonal structure": {"motion": "Each buckled layer flattens, and buckles the other way.", "barrier_meV_per_formula_unit": {"r²SCAN+rVV10": 364.3, "r²SCAN": 371.2, "PBEsol": 342.4, "LDA": 354.4, "HSE06": 365.3}, "polarisation_uC_per_cm2": {"r²SCAN+rVV10": 128.8, "r²SCAN": 128.3, "PBEsol": 128.6, "LDA": 131.1}, "steepest_slope_as_a_field_there_and_back_MV_per_cm": {"r²SCAN+rVV10": [32.0, 30.7], "r²SCAN": [31.7, 30.5], "PBEsol": [30.1, 28.9], "LDA": [31.3, 29.9]}, "reversed_state's_energy_meV_per_formula_unit": {"r²SCAN+rVV10": -0.3, "r²SCAN": -0.3, "PBEsol": -0.5, "LDA": -0.6}, "r²SCAN+rVV10": {"anions'_mean_travel_against_the_cations_A": 1.26, "effective_charge_of_an_anion_over_that_travel_e": -2.97, "images": {"charge_switched_uC_per_cm2": [0.0, 6.8, 17.4, 34.8, 60.5, 92.2, 127.9, 164.1, 196.5, 222.4, 239.9, 250.7, 257.6], "energy_meV_per_formula_unit": [0.0, 17.5, 66.3, 142.7, 240.2, 328.2, 364.8, 327.2, 236.8, 138.6, 63.2, 16.2, -0.3], "largest_force_left_eV_per_A": 0.06}}, "top": {"r²SCAN+rVV10": {"a_A": 3.347, "c_A": 4.68, "c_over_a": 1.398, "mean_u": 0.4991, "least_and_most_buckling_of_a_column_A": [0.0, 0.01], "volume_per_cation_site_A3": 22.7, "by_element": {"Ga": {"coordination": 3.6, "bond_A": 1.951, "bader_charge_e": 1.69}, "Zr": {"coordination": 4.4, "bond_A": 2.096, "bader_charge_e": 2.33}, "Li": {"coordination": 3.5, "bond_A": 2.026, "bader_charge_e": 0.88}, "N": {"coordination": 3.7, "bond_A": 1.965, "bader_charge_e": -1.71}}}, "gap_eV": {"r²SCAN+rVV10": 1.68, "HSE06": 2.48}}}}, "lowest_free_path_found": {"search": "PET-MAD relaxed 10 paths, towards 1 reversed state. The one that was kept, by its r²SCAN+rVV10 top, began as the route by the layered hexagonal structure, taken by single columns. It has 19 high summits in PET-MAD, of which r²SCAN+rVV10 refined 1.", "barrier_meV_per_formula_unit": {"r²SCAN+rVV10": 95.0, "r²SCAN": 89.1, "PBEsol": 88.6, "LDA": 95.1, "HSE06": 85.3}, "r²SCAN+rVV10": {"barrier_eV_per_cell": 4.56, "barrier_over_the_lowest_uniform_one": 0.26, "columns_at_the_top": {"under a fifth of the way": 14, "on their way": 1, "over four fifths of the way": 9}}, "top": {"r²SCAN+rVV10": {"a_A": 3.228, "c_A": 5.28, "c_over_a": 1.636, "mean_u": 0.4757, "least_and_most_buckling_of_a_column_A": [-0.74, 0.69], "volume_per_cation_site_A3": 23.82, "by_element": {"Ga": {"coordination": 3.9, "bond_A": 1.944, "bader_charge_e": 1.66}, "Zr": {"coordination": 3.9, "bond_A": 2.053, "bader_charge_e": 2.3}, "Li": {"coordination": 3.8, "bond_A": 2.035, "bader_charge_e": 0.88}, "N": {"coordination": 3.9, "bond_A": 1.955, "bader_charge_e": -1.68}}}, "gap_eV": {"r²SCAN+rVV10": 1.9, "HSE06": 2.77}}}, "changes": {"from": "GaN, stress-free", "the barrier to uniform reversal by the layered hexagonal structure, in meV per formula unit": {"r²SCAN+rVV10": -125.9, "r²SCAN": -124.2, "PBEsol": -125.7, "LDA": -132.6, "HSE06": -124.4, "methods_agree_on_the_sign": "yes"}, "the barrier on the lowest free path found, in meV per formula unit": {"r²SCAN+rVV10": -31.2, "r²SCAN": -30.9, "PBEsol": -29.9, "LDA": -31.5, "HSE06": -31.1, "methods_agree_on_the_sign": "yes"}, "the polarisation that reverses by the layered hexagonal structure, in μC/cm²": {"r²SCAN+rVV10": -5.4, "r²SCAN": -5.2, "PBEsol": -5.1, "LDA": -5.5, "methods_agree_on_the_sign": "yes"}}, "r²SCAN+rVV10_structure_at_the_top_by_the_layered_hexagonal_structure": {"cell_A": [[10.04, 0.0, 0.0], [0.0, 11.593, 0.0], [0.0, 0.0, 9.36]], "fractional_positions": {"Ga": "0.9983 0.9988 0.9701; 0.1642 0.2498 0.9684; 0.0022 0.1617 0.2184; 0.1681 0.4180 0.2113; 0.9948 0.9977 0.4695; 0.1602 0.2514 0.4707; 0.9990 0.1652 0.7212; 0.1626 0.4146 0.7257; 0.0009 0.5043 0.9620; 0.1697 0.7470 0.9466; 0.0098 0.6738 0.2179; 0.1659 0.9132 0.2103; 0.9945 0.5035 0.4783; 0.1642 0.7497 0.4938; 0.9944 0.6721 0.7222; 0.1613 0.9175 0.7289; 0.3337 0.9986 0.9690; 0.5011 0.2467 0.9783; 0.3294 0.1677 0.2127; 0.4945 0.4151 0.2157; 0.5039 0.2498 0.4622; 0.3313 0.1646 0.7275; 0.3306 0.5044 0.9627; 0.5018 0.7462 0.9670; 0.3342 0.6746 0.2115; 0.4999 0.9121 0.2103; 0.5055 0.7485 0.4718; 0.5048 0.9123 0.7289; 0.6683 0.9978 0.9719; 0.8328 0.2479 0.9627; 0.6662 0.1599 0.2192; 0.6713 0.9968 0.4678; 0.8325 0.2476 0.4772; 0.6684 0.1600 0.7209; 0.8347 0.4186 0.7222; 0.6663 0.5074 0.9881; 0.8313 0.7475 0.9923; 0.8358 0.9157 0.2176; 0.6690 0.5062 0.4528; 0.8314 0.7474 0.4472; 0.6722 0.6741 0.7209; 0.8344 0.9130 0.7220", "Zr": "0.3332 0.9994 0.4703; 0.5072 0.4149 0.7273; 0.3277 0.5063 0.4734; 0.8366 0.4142 0.2177", "Li": "0.3357 0.6731 0.7306; 0.6629 0.6718 0.2190", "N": "0.0039 0.9995 0.2156; 0.1642 0.2514 0.2164; 0.9983 0.1643 0.4716; 0.1517 0.4143 0.4693; 0.9964 0.0018 0.7232; 0.1653 0.2482 0.7218; 0.9988 0.1667 0.9671; 0.1671 0.4168 0.9675; 0.0101 0.5072 0.2154; 0.1696 0.7536 0.2185; 0.9994 0.6655 0.4724; 0.1565 0.9142 0.4724; 0.9991 0.5002 0.7239; 0.1594 0.7543 0.7214; 0.0005 0.6678 0.9669; 0.1678 0.9173 0.9657; 0.3317 0.0021 0.2233; 0.4988 0.2479 0.2174; 0.3320 0.1786 0.4689; 0.5094 0.4150 0.4755; 0.3326 0.9992 0.7154; 0.5015 0.2378 0.7222; 0.3322 0.1662 0.9703; 0.4984 0.4162 0.9668; 0.3329 0.4988 0.2255; 0.4969 0.7533 0.2162; 0.3322 0.6782 0.4596; 0.5091 0.9148 0.4709; 0.3270 0.4948 0.7101; 0.5059 0.7523 0.7220; 0.3329 0.6650 0.9806; 0.4991 0.9185 0.9674; 0.6651 0.9969 0.2167; 0.8342 0.2378 0.2206; 0.6669 0.1644 0.4679; 0.8322 0.4155 0.4637; 0.6708 0.9982 0.7221; 0.8319 0.2512 0.7184; 0.6674 0.1660 0.9714; 0.8337 0.4155 0.9754; 0.6572 0.4945 0.2173; 0.8428 0.7511 0.2204; 0.6693 0.6654 0.4830; 0.8334 0.9153 0.4622; 0.6785 0.5047 0.7223; 0.8357 0.7539 0.7181; 0.6694 0.6668 0.9562; 0.8335 0.9156 0.9766"}}, "run_times": ["one route's r²SCAN+rVV10 relaxations and elastic bands in our DFT code, with starts and steps from PET-MAD (96 atoms): 1,288 s on 8 vCPUs (Intel Xeon).", "a search for paths with PET-MAD, and its r²SCAN+rVV10 saddles in our DFT code, 2 runs (96 atoms): 2,087 to 4,791 s each on 16 vCPUs (AMD EPYC).", "r²SCAN+rVV10 single points in our DFT code, with a search for lower electronic states and Bader charges (96 atoms): 940 s on 8 vCPUs (AMD EPYC).", "the phases, bands and saddle relaxed again in r²SCAN, in our DFT code, with steps from PET-MAD (96 atoms): 887 s on 8 vCPUs (Intel Xeon).", "r²SCAN single points in our DFT code, with a search for lower electronic states (96 atoms): 447 s on 8 vCPUs (Intel Xeon).", "the phases, bands and saddle relaxed again in PBEsol, in our DFT code, with steps from PET-MAD (96 atoms): 638 s on 8 vCPUs (Intel Xeon).", "PBEsol single points in our DFT code, with a search for lower electronic states (96 atoms): 187 s on 8 vCPUs (Intel Xeon).", "the phases, bands and saddle relaxed again in LDA, in our DFT code, with steps from PET-MAD (96 atoms): 488 s on 8 vCPUs (AMD EPYC).", "LDA single points in our DFT code, with a search for lower electronic states (96 atoms): 147 s on 8 vCPUs (Intel Xeon).", "HSE06 single points in our DFT code, with a search for lower electronic states (96 atoms): 46 s on one H100.", "r²SCAN+rVV10 single points in our DFT code, with a search for lower electronic states and Berry phases (96 atoms): 447 s on 8 vCPUs (AMD EPYC).", "r²SCAN single points in our DFT code, with a search for lower electronic states and Berry phases (96 atoms): 481 s on 8 vCPUs (AMD EPYC).", "PBEsol single points in our DFT code, with a search for lower electronic states and Berry phases (96 atoms): 172 s on 8 vCPUs (Intel Xeon).", "LDA single points in our DFT code, with a search for lower electronic states and Berry phases (96 atoms): 93 s on 8 vCPUs (AMD EPYC)."]}